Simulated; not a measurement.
{"formula": "Eu3Rh8B6", "space_group": "Fmmm", "property": "electric field gradients and quadrupole couplings", "method": {"name": "r²SCAN", "program": "dft", "known_error": "In our tests on 74 crystals, none a known magnet or with a U, 83 quadrupole couplings lay typically 10% from the measured ones, but small ones can be far off, and in four salts with nearly degenerate d orbitals Fe's Mössbauer splittings were mostly 1.6 to 3 times too large."}, "notes": ["The gradients are for atoms at rest. Vzz is the tensor's principal value of largest size. A coupling is the size of eQVzz/h, for the isotope's tabulated quadrupole moment Q (Stone, IAEA, INDC(NDS)-0833, 2021). A site's number counts its element's sites in the structure's order.", "Spin–orbit coupling is left out, which can move the gradients at and beside Eu. In our tests it moved some heavy elements' by next to nothing, and Bi's in Bi₂Se₃ by over half.", "We haven't compared a gradient at Eu with measurement, so the known error doesn't cover it.", "The gradients are those of the magnetic state, whose order, uneven filling of the orbitals or slight distortion can give a site a gradient or an asymmetry that the structure's symmetry forbids. Where it makes a site's atoms differ, the largest is given. An NQR line leaves out the hyperfine field of that order, which would split it.", "The remaining notes are on the crystal's structure and ground state.", "r²SCAN puts Eu's filled 4f levels too high, which narrows the gap of a compound of divalent Eu or closes it, and its volume can be 5% too small. It also binds trivalent Eu too weakly, by about 0.6 eV for each Eu atom beyond its usual error, in our test against measurement.", "r²SCAN can choose the wrong magnetic order in a metal."], "caution": "Some of these results are doubtful; see the notes after them.", "values": {"sites": {"Eu1": {"Vzz_1e21_V_per_m2": 26.5, "asymmetry": 0.04, "isotope": "151Eu", "quadrupole_coupling_size_MHz": 578, "highest_NQR_line_MHz": 173}, "Eu2": {"Vzz_1e21_V_per_m2": -18.9, "asymmetry": 0.94, "isotope": "151Eu", "quadrupole_coupling_size_MHz": 412, "highest_NQR_line_MHz": 110}, "Rh1": {"Vzz_1e21_V_per_m2": 6.9, "asymmetry": 0.19}, "Rh2": {"Vzz_1e21_V_per_m2": 4.44, "asymmetry": 0.71}, "Rh3": {"Vzz_1e21_V_per_m2": 2.79, "asymmetry": 0.31}, "B1": {"Vzz_1e21_V_per_m2": 0.2, "asymmetry": 0.07, "Vzz_axis": "along c", "isotope": "11B", "quadrupole_coupling_size_MHz": 0.195, "highest_NQR_line_MHz": 0.097}, "B2": {"Vzz_1e21_V_per_m2": 0.67, "asymmetry": 0.84, "Vzz_axis": "at 83° to its shortest bond (to Rh)", "isotope": "11B", "quadrupole_coupling_size_MHz": 0.656, "highest_NQR_line_MHz": 0.365}}}, "structure": {"cell": {"a": 5.534, "b": 9.857, "c": 17.089}, "sites": [["Eu", "4a", 0, 0, 0], ["Eu", "8i", 0, 0, 0.1815], ["Rh", "8f", 0.25, 0.25, 0.25], ["Rh", "8i", 0, 0, 0.4131], ["Rh", "16j", 0.25, 0.25, 0.0848], ["B", "8h", 0, 0.334, 0], ["B", "16m", 0, 0.1617, 0.3293]], "relaxed_in": "r²SCAN", "starting_structure": "a measured one from the Crystallography Open Database"}, "ground_state": {"method": "r²SCAN", "program": "dft", "energy_above_hull_meV_per_atom": 0, "magnetic_order": "ferromagnetic"}, "notes_on_the_results": {"notes": ["By Löwdin's projections, B1's p orbital along the axis of Vzz holds 0.79 electrons, and the two across it 0.85 each on average; B2's p orbital along the axis of Vzz holds 0.77 electrons, and the two across it 0.84 each on average. These counts move charge from anions to cations, so they compare only between sites with like neighbours, and to about 0.03 electron. In our tests an imbalance of under 0.2 electron followed the gradient poorly.", "At Eu1, Eu2, Rh1, Rh2 and Rh3, a coarser mesh of k-points may change the gradient by up to a quarter, or by 0.04 × 10²¹ V/m² where it is small.", "Where the asymmetry is near 1, Vzz's sign and axis say little."]}, "run_times": {"this_property": ["r²SCAN single point with electric field gradients, 3 runs (17 atoms, spin-polarised): from 2.3 min to 7.8 min (both of those: 375 k-points) on 16 vCPUs (AMD EPYC), summing to 15 min.", "r²SCAN single point (17 atoms, 480 k-points, spin-polarised): 2.4 min on 16 vCPUs (AMD EPYC).", "Together these used 4.6 vCPU-hours."]}}